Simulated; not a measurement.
{"material": "amorphous SiO₂/largely crystalline HfO₂ with an oxide layer of 50% Be and 50% P, at 3.6×10¹⁴ cations/cm²", "family": "thinner and thicker dipole layers between amorphous silica and largely crystalline hafnia", "design": {"dopant": "P", "codopant": "Be", "share": 50, "cations": 4}, "added_cations_1e14_per_cm2": {"Be": 1.81, "P": 1.81}, "method": "Learned potentials made this structure. NEP89 quenched the two films, and PET-MAD relaxed them, and then, with every mass set to 25 u, melted the middle of the stack at 5000 K, held it at 3200 K for 4.5 ps, cooled it to 1400 K in 9 ps and then to 100 K, and relaxed it. r²SCAN at 500 eV (PAW, Γ point, dipole correction) then relaxed it for up to 12 steps, towards 0.12 eV/Å. Atoms tagged 0 stayed where the potentials put them, and those tagged 2 moved as one body. The undoped stacks' and crystalline oxides' values were calculated beforehand in the DFT code, with the same PAW files. A threshold shift is the vacuum step of a blank, which is the same stack with a layer of HfO₂, less this stack's. In trials with P alone, at eight cations a cell, no chain of bonds joined the silica to the hafnia in 3 of 16 cells. The shift of such a cell is that of two separate faces with the oxide between them, and not of a bonded gate stack. The blank's layer has as many cations as this one. What HSE06 adds to the blank is taken from a blank with eight. No cell was tested for whether bonds still join the silica to the hafnia.", "check_against_measurements": "At this dose the method failed its check. With La, Al and Y, mean shifts from the blank were 0.165 V off, where predicting no shift gives 0.166, though the three came out in the measured order. From the stack with no layer, which wasn't the check's zero, they were 0.05 V off. The measured values were interpolated or scaled from other doses, and the other elements and quantities are unchecked at this one. No measured shift was compared for Be. No measured shift was compared for P.", "limits": "There is no silicon channel, gate metal or fixed charge, and the layer was put at the interface by hand. The potentials have no explicit long-range electrostatics. PET-MAD's energies favour large dipoles more than r²SCAN's do, so it probably exaggerates differences between layers. The slab's free faces can set its gap. The melt's height is fixed by an assumed volume for each oxide, which the added thickness mostly repeats.", "note": "This is one small glass. Its step scatters from glass to glass by 0.6 to 1.2 V, depending on the layer, so only the mean of many is a prediction. A state's shares are as the DFT code divides it among the atoms, and another division would give other shares.", "zero_of_the_shifts": "The blank only adds HfO₂ to HfO₂, which should shift nothing, yet its vacuum step lies 0.21 ± 0.05 V from that of the stack with no layer, for an unknown cause. So the zero of these shifts is unsure by about that much, and those from the blank were mostly more negative than the measured ones. This layer's mean shift is negative from the blank and positive from the stack with no layer, so the calculation doesn't show which way it moves a threshold.", "threshold_shift_of_all_cells_V": {"mean": -0.17, "standard_error": 0.089, "cells": 127, "mean_from_the_stack_with_no_layer": 0.041}, "r2SCAN": {"vacuum_step_hafnia_less_silica_eV": -1.338, "slab_gap_eV": 4.096, "highest_filled_state_shares": {"O": 0.96, "Si": 0.0, "Hf": 0.04, "P": 0.0, "Be": 0.0}, "lowest_empty_state_shares": {"O": 0.41, "Si": 0.0, "Hf": 0.59, "P": 0.0, "Be": 0.0}, "threshold_shift_V": -0.978, "largest_force_left_eV_per_angstrom": 0.066, "dopants": {"Be": {"effective_coordination_number": 2.9, "oxygen_bond_angstrom": 1.548, "share_of_its_oxygens_on_Si": 0.4, "share_of_its_oxygens_on_Hf": 0.6}, "P": {"effective_coordination_number": 3.97, "oxygen_bond_angstrom": 1.542, "share_of_its_oxygens_on_Si": 0.12, "share_of_its_oxygens_on_Hf": 0.88}}, "Si_O_Si_bridges": 45, "oxygens_on_one_Si": 6, "O_O_bonds": 0}, "structure_from_the_learned_potentials": {"cell_angstrom": [10.5, 10.5, 28.0], "elements": "O O Si O Si O O O O O Si Si O O O O O O O Si O O Si O O O O O Si O O O O Si O Si O Si O O Si O O O Si O O O Si O Si Si Si Si Si O O O O O O O O O Si Si Si Si O Si O Si Hf O O O Hf Hf O O O O O O Hf Hf O O O O O O O O O O O O O O O Hf Hf O O Hf Hf O O Hf Hf O O O Hf O O Hf Hf Hf O Hf O O O O O Hf O O Hf Hf O Hf O O O O Hf Hf O O Hf Hf O O O O O P O P Be Be O", "tags": "00010011011110000011101100110101000001010110010010111111110011111000000011221221212122212111122122222211211112222122112211212112221121111212111211111111111", "positions_angstrom": [[3.497, 2.172, 6.508], [4.709, 10.22, 8.835], [0.591, 2.062, 8.87], [7.397, 2.521, 9.587], [2.102, 1.363, 6.518], [1.678, 7.81, 5.411], [0.695, 2.297, 10.432], [2.863, 3.648, 11.279], [9.574, 1.588, 8.527], [8.636, 0.388, 10.681], [6.952, 4.013, 9.995], [9.634, 5.133, 11.505], [5.642, 3.946, 10.942], [1.025, 2.388, 5.853], [9.637, 4.157, 6.601], [4.038, 8.484, 6.063], [7.383, 0.137, 8.478], [5.687, 0.768, 6.668], [4.694, 8.026, 11.346], [4.224, 4.562, 11.469], [10.395, 5.936, 10.317], [10.448, 8.305, 9.144], [4.544, 1.01, 9.866], [8.258, 4.522, 10.861], [1.365, 6.654, 7.791], [8.922, 6.267, 8.222], [8.299, 7.528, 10.424], [2.375, 7.908, 10.058], [2.509, 8.99, 6.169], [9.246, 8.928, 12.408], [2.26, 10.498, 5.643], [3.028, 0.828, 10.434], [4.19, 7.248, 8.439], [8.236, 1.189, 9.346], [9.948, 6.637, 5.876], [6.011, 10.142, 7.81], [7.526, 5.428, 6.182], [3.892, 7.312, 10.092], [5.747, 3.474, 6.583], [4.941, 7.485, 14.206], [4.978, 2.168, 7.123], [9.199, 6.262, 12.599], [0.248, 4.123, 12.152], [4.911, 2.234, 8.766], [9.001, 5.64, 6.73], [6.932, 7.507, 12.633], [5.216, 6.1, 6.543], [1.629, 1.094, 8.067], [1.399, 3.112, 11.629], [0.963, 3.523, 8.23], [5.459, 8.16, 12.839], [9.512, 7.028, 9.481], [5.532, 0.829, 12.897], [2.1, 0.358, 11.674], [8.4, 7.585, 12.051], [3.894, 5.765, 10.47], [4.39, 4.89, 13.006], [1.689, 1.791, 12.59], [6.573, 4.87, 8.636], [2.074, 9.091, 7.721], [9.601, 0.864, 13.04], [5.446, 1.107, 11.258], [0.696, 10.232, 11.186], [2.85, 10.126, 12.859], [9.681, 10.38, 11.781], [6.244, 4.941, 7.029], [4.938, 7.596, 7.071], [1.471, 7.997, 8.717], [6.199, 8.6, 7.343], [1.042, 6.544, 6.192], [1.518, 5.007, 5.908], [0.704, 3.779, 6.628], [0.658, 5.982, 16.909], [3.887, 2.402, 17.843], [6.215, 6.51, 20.774], [9.715, 3.987, 20.584], [5.966, 1.561, 18.296], [7.964, 5.395, 21.066], [7.96, 9.274, 22.52], [2.309, 7.257, 16.772], [6.214, 3.986, 20.582], [7.807, 0.836, 18.801], [2.714, 6.509, 20.776], [2.89, 3.408, 14.694], [4.464, 5.396, 21.066], [0.963, 0.147, 21.052], [7.967, 6.835, 22.586], [4.568, 0.263, 18.952], [9.713, 1.266, 20.766], [4.366, 1.499, 13.762], [0.984, 9.996, 14.593], [2.858, 0.204, 16.276], [9.117, 5.775, 16.526], [4.462, 9.275, 22.524], [4.464, 6.834, 22.589], [1.137, 6.112, 18.826], [6.211, 9.238, 20.571], [4.462, 4.021, 22.535], [9.714, 6.512, 20.764], [4.462, 1.579, 22.581], [9.714, 9.241, 20.569], [6.215, 7.984, 22.157], [4.221, 4.338, 17.486], [7.615, 5.646, 18.884], [2.714, 9.236, 20.57], [7.846, 4.456, 17.289], [9.642, 1.322, 18.121], [10.216, 10.417, 16.806], [0.954, 1.227, 18.934], [0.963, 5.395, 21.065], [9.714, 7.983, 22.151], [0.965, 4.021, 22.537], [0.963, 1.578, 22.583], [8.189, 9.026, 14.992], [2.714, 7.984, 22.157], [2.713, 1.262, 20.765], [4.552, 8.158, 18.424], [6.282, 7.296, 18.695], [9.714, 2.728, 22.164], [6.214, 2.728, 22.163], [6.445, 6.661, 16.57], [9.503, 10.446, 14.786], [7.962, 4.021, 22.539], [1.89, 9.34, 18.284], [2.712, 3.985, 20.581], [4.508, 5.197, 15.681], [4.351, 5.685, 18.89], [4.462, 0.146, 21.05], [0.959, 6.834, 22.586], [6.213, 1.262, 20.768], [1.39, 9.107, 16.361], [2.762, 0.798, 18.214], [7.963, 1.579, 22.585], [2.748, 7.579, 18.824], [1.06, 2.218, 15.62], [8.489, 1.475, 15.64], [0.729, 4.762, 15.149], [0.962, 9.274, 22.523], [2.564, 0.995, 14.393], [7.964, 0.149, 21.051], [10.372, 7.802, 16.327], [7.11, 3.505, 15.432], [8.287, 7.693, 16.387], [2.714, 2.728, 22.16], [9.245, 3.187, 17.703], [5.724, 9.753, 13.073], [2.104, 4.194, 16.989], [6.127, 1.311, 16.27], [7.729, 8.45, 18.073], [1.635, 3.625, 15.586], [6.823, 1.543, 13.77], [7.087, 1.997, 15.25], [4.014, 4.51, 14.37], [5.287, 6.575, 15.392], [6.079, 3.544, 17.896]]}, "structure_after_r2SCAN": {"cell_angstrom": [10.5, 10.5, 28.0], "elements": "O O Si O Si O O O O O Si Si O O O O O O O Si O O Si O O O O O Si O O O O Si O Si O Si O O Si O O O Si O O O Si O Si Si Si Si Si O O O O O O O O O Si Si Si Si O Si O Si Hf O O O Hf Hf O O O O O O Hf Hf O O O O O O O O O O O O O O O Hf Hf O O Hf Hf O O Hf Hf O O O Hf O O Hf Hf Hf O Hf O O O O O Hf O O Hf Hf O Hf O O O O Hf Hf O O Hf Hf O O O O O P O P Be Be O", "tags": "00010011011110000011101100110101000001010110010010111111110011111000000011221221212122212111122122222211211112222122112211212112221121111212111211111111111", "positions_angstrom": [[3.497, 2.172, 6.508], [4.709, 10.22, 8.835], [0.591, 2.062, 8.87], [7.413, 2.527, 9.612], [2.102, 1.363, 6.518], [1.678, 7.81, 5.411], [0.627, 2.305, 10.424], [2.826, 3.594, 11.214], [9.574, 1.588, 8.527], [8.578, 0.344, 10.658], [6.942, 4.016, 10.0], [9.612, 5.151, 11.517], [5.61, 3.939, 10.911], [1.025, 2.388, 5.853], [9.637, 4.157, 6.601], [4.038, 8.484, 6.063], [7.383, 0.137, 8.478], [5.687, 0.768, 6.668], [4.704, 7.972, 11.276], [4.172, 4.527, 11.406], [10.374, 5.941, 10.321], [10.448, 8.305, 9.144], [4.509, 1.009, 9.839], [8.219, 4.566, 10.884], [1.365, 6.654, 7.791], [8.922, 6.267, 8.222], [8.314, 7.574, 10.436], [2.363, 7.902, 10.059], [2.509, 8.99, 6.169], [9.184, 8.99, 12.466], [2.26, 10.498, 5.643], [2.98, 0.821, 10.372], [4.19, 7.248, 8.439], [8.236, 1.189, 9.346], [9.948, 6.637, 5.876], [6.011, 10.142, 7.81], [7.526, 5.428, 6.182], [3.865, 7.274, 10.062], [5.747, 3.474, 6.583], [4.81, 7.43, 14.099], [4.978, 2.168, 7.123], [9.2, 6.304, 12.602], [0.229, 4.131, 12.142], [4.911, 2.234, 8.766], [9.001, 5.64, 6.73], [6.901, 7.504, 12.62], [5.216, 6.1, 6.543], [1.629, 1.094, 8.067], [1.358, 3.102, 11.607], [0.963, 3.523, 8.23], [5.401, 8.118, 12.781], [9.506, 7.037, 9.481], [5.419, 0.781, 12.854], [2.048, 0.334, 11.596], [8.377, 7.614, 12.062], [3.821, 5.723, 10.409], [4.306, 4.855, 12.941], [1.636, 1.751, 12.52], [6.573, 4.87, 8.636], [2.074, 9.091, 7.721], [9.545, 0.948, 12.968], [5.383, 1.104, 11.233], [0.634, 10.222, 11.124], [2.782, 10.072, 12.773], [9.645, 10.415, 11.751], [6.244, 4.941, 7.029], [4.938, 7.596, 7.071], [1.471, 7.997, 8.717], [6.199, 8.6, 7.343], [1.042, 6.544, 6.192], [1.518, 5.007, 5.908], [0.704, 3.779, 6.628], [0.362, 5.899, 16.714], [3.601, 2.329, 17.664], [5.89, 6.424, 20.572], [9.39, 3.901, 20.383], [5.667, 1.523, 18.168], [7.64, 5.308, 20.865], [7.636, 9.188, 22.318], [2.036, 7.144, 16.582], [5.89, 3.899, 20.381], [7.52, 0.797, 18.593], [2.389, 6.423, 20.574], [2.649, 3.398, 14.52], [4.139, 5.309, 20.864], [0.638, 0.061, 20.85], [7.643, 6.749, 22.385], [4.265, 0.199, 18.766], [9.389, 1.18, 20.564], [4.259, 1.459, 13.729], [0.821, 9.917, 14.404], [2.683, 0.072, 16.136], [8.83, 5.741, 16.348], [4.137, 9.189, 22.322], [4.14, 6.748, 22.388], [0.807, 6.029, 18.627], [5.887, 9.152, 20.369], [4.138, 3.935, 22.334], [9.39, 6.426, 20.563], [4.137, 1.493, 22.379], [9.39, 9.155, 20.367], [5.89, 7.898, 21.955], [3.943, 4.266, 17.327], [7.322, 5.6, 18.72], [2.389, 9.149, 20.368], [7.586, 4.419, 17.132], [9.333, 1.267, 17.852], [10.025, 10.32, 16.599], [0.622, 1.142, 18.717], [0.638, 5.309, 20.863], [9.39, 7.896, 21.95], [0.64, 3.935, 22.335], [0.639, 1.492, 22.381], [7.922, 9.034, 14.88], [2.389, 7.898, 21.955], [2.388, 1.176, 20.563], [4.258, 8.074, 18.218], [6.008, 7.271, 18.535], [9.389, 2.642, 21.962], [5.889, 2.642, 21.961], [6.207, 6.615, 16.436], [9.328, 10.364, 14.621], [7.638, 3.935, 22.337], [1.628, 9.256, 18.085], [2.388, 3.899, 20.379], [4.283, 5.152, 15.562], [4.025, 5.616, 18.713], [4.138, 0.06, 20.849], [0.634, 6.748, 22.385], [5.889, 1.176, 20.566], [1.167, 9.003, 16.165], [2.457, 0.728, 18.04], [7.639, 1.493, 22.383], [2.461, 7.479, 18.625], [0.909, 2.107, 15.512], [8.326, 1.384, 15.601], [0.413, 4.616, 14.992], [0.638, 9.188, 22.321], [2.441, 0.908, 14.311], [7.639, 0.062, 20.849], [10.11, 7.74, 16.135], [6.949, 3.428, 15.294], [8.03, 7.677, 16.239], [2.389, 2.642, 21.959], [9.003, 3.176, 17.544], [5.609, 9.71, 13.014], [1.851, 4.146, 16.814], [5.936, 1.251, 16.148], [7.468, 8.414, 17.93], [1.395, 3.548, 15.427], [6.739, 1.45, 13.692], [6.932, 1.92, 15.17], [3.807, 4.471, 14.259], [5.083, 6.507, 15.28], [5.804, 3.496, 17.708]]}, "run_times": ["melt and quench of 2 cells with the learned potential PET-MAD, 64 runs (155 atoms): 3,953 to 5,178 s each on 4 vCPUs (AMD EPYC).", "r²SCAN relaxation, 128 runs (155 atoms): 99 to 904 s each on 16 vCPUs (AMD EPYC, Intel Xeon).", "HSE06 single point, 3 runs (155 atoms): 358 to 512 s each on 16 vCPUs (AMD EPYC)."]}